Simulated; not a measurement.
{"formula": "Tl2SeBr6", "space_group": "I4/m", "property": "effective masses", "method": {"name": "r²SCAN+rVV10 without spin–orbit coupling or phonons, as the bare bands' conductivity masses, averaged over each edge's carriers at 300 K", "program": "The DFT code and BoltzTraP2 26.3.1", "known_error": "In our tests against HSE06 with spin–orbit coupling, r²SCAN's mean masses were 8% off for the electrons of 12 semiconductors and 13% off for the holes of nine, which were mostly too light."}, "notes": ["A carrier's mass is the harmonic mean over directions.", "The distance to the next band is the least at one k-point, among the states within 0.1 eV of the edge.", "Spin–orbit coupling on its heavy atoms can change the masses markedly.", "Coordinates of k are in the reciprocal axes of the conventional cell.", "The remaining notes are on the crystal's structure and ground state.", "Without spin–orbit coupling, the gap in r²SCAN+rVV10 of a halide of Tl or Pb is typically about 10% too narrow."], "caution": "Some of these results are doubtful; see the notes after them.", "structure": {"cell": {"a": 7.174, "c": 10.601}, "sites": [["Tl", "4d", 0, 0.5, 0.25], ["Se", "2a", 0, 0, 0], ["Br", "4e", 0, 0, 0.2436], ["Br", "8h", 0.2165, 0.2862, 0]], "relaxed_in": "r²SCAN+rVV10", "starting_structure": "a calculated one, made by putting other elements into a structure from the Materials Project or the Crystallography Open Database and relaxing it with the learned potential PET-OMat"}, "values": {"electron_mass_mₑ": 0.45, "electron_masses_by_direction_mₑ": {"in the ab plane": 0.47, "along c": 0.42}, "electron_density_of_states_mass_mₑ": 1.2, "effective_density_of_conduction_states_at_300_K_per_cm3": 3.2e+19, "conduction_bottom_at": "zone-boundary point k = (0.5, 0, 0.5)", "distance_to_the_next_conduction_band_eV": 1.01, "hole_mass_mₑ": 1.3, "hole_masses_by_direction_mₑ": {"in the ab plane": 1.0, "along c": 2.8}, "hole_density_of_states_mass_mₑ": 4.8, "effective_density_of_valence_states_at_300_K_per_cm3": 2.7e+20, "valence_top_at": "near k = (0, 0, 0.64)", "distance_to_the_next_valence_band_eV": 0.09}, "ground_state": {"method": "r²SCAN+rVV10", "program": "dft", "energy_above_hull_meV_per_atom": 0, "magnetic_order": "none"}, "notes_on_the_results": {"notes": ["HSE06 puts the valence top near k = (0.44, 0.38, 0), so the holes' masses may differ from these.", "With spin–orbit coupling the valence top is at Γ, so the holes' masses may differ from these."]}, "run_times": {"this_property": ["r²SCAN+rVV10 single point with band energies, 2 runs (9 atoms, 4×4×4 k-mesh): 7 s (bands at 1 k-point) and 20 s (bands at 34 k-points) on 4 vCPUs (Intel Xeon).", "r²SCAN+rVV10 single point with band energies, 5 runs (9 atoms, 4×4×4 k-mesh): from 5 s (bands at 113 k-points) to 14 s (bands at 237 k-points) on 16 vCPUs, summing to 47 s.", "BoltzTraP2, band interpolation and Boltzmann transport (9 atoms, 5 bands, 608 irreducible k-points): 30 s on 4 vCPUs (AMD EPYC).", "Together these used 16 vCPU-minutes."]}}